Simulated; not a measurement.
{"material": "amorphous Si₆₀Al₃₂Zr₈ oxynitride with 51% N", "nominal_atomic_percent": {"Al": 12.98, "N": 30.32, "O": 29.13, "Si": 24.33, "Zr": 3.24}, "how_its_cells_were_made": "The learned potential PET-MAD-S 1.6 cooled 6 melts of about 99 atoms (starting temperature 3700 to 4200 K) at 82 to 93 K/ps, with its pressure corrected to DFT's, to 45% of their starting temperature, and then to 300 K in a few ps. VASP, in r²SCAN+rVV10 without spin, then relaxed each glass's atoms and volume at 0 K. Springs kept the hot anions from pairing. So fast a quench leaves more disorder than a real glass has, and the composition may really crystallise or unmix.", "cell": "Number 5 of 6. One cell's values scatter about the glass's.", "atoms_in_the_cell": {"Al": 13, "N": 31, "O": 29, "Si": 25, "Zr": 3}, "structure": {"method": "A learned potential's quench, last relaxed in r²SCAN+rVV10 by our DFT code.", "cubic_cell_side_angstrom": 10.495, "positions_angstrom": {"Al": [[4.53, 1.53, 8.92], [7.13, 0.35, 3.95], [6.91, 2.38, 9.21], [0.23, 4.34, 2.01], [5.79, 0.02, 0.94], [5.36, 9.24, 5.09], [10.17, 1.65, 6.66], [7.23, 5.88, 6.04], [3.27, 7.83, 4.34], [6.74, 2.47, 2.24], [9.35, 7.49, 8.05], [7.17, 7.72, 0.58], [6.89, 7.64, 3.41]], "N": [[9.5, 8.98, 9.39], [0.06, 6.02, 1.15], [9.55, 3.82, 0.37], [7.66, 4.0, 8.95], [7.19, 9.9, 8.01], [5.0, 5.46, 2.76], [3.43, 2.39, 3.93], [6.55, 3.81, 0.93], [9.8, 5.8, 8.69], [2.15, 9.23, 7.03], [3.76, 3.66, 1.26], [5.51, 4.89, 5.71], [5.84, 1.98, 7.67], [0.08, 0.69, 0.48], [3.24, 6.82, 6.06], [3.48, 7.79, 8.86], [7.32, 6.08, 4.24], [4.62, 6.12, 0.41], [3.24, 3.98, 6.59], [3.48, 0.11, 8.77], [1.69, 4.48, 3.32], [8.33, 1.28, 9.67], [1.56, 4.48, 9.68], [3.11, 7.75, 2.44], [1.82, 9.08, 0.09], [6.11, 0.77, 2.52], [1.56, 2.75, 1.41], [8.56, 2.03, 1.91], [5.09, 8.67, 6.83], [10.13, 7.87, 6.4], [2.32, 0.08, 2.34]], "O": [[10.11, 3.25, 7.75], [3.21, 2.7, 9.26], [7.72, 6.14, 0.14], [6.13, 0.58, 5.52], [5.89, 7.9, 1.83], [6.26, 3.35, 3.8], [6.07, 7.7, 9.3], [1.37, 8.14, 4.72], [0.43, 0.1, 5.65], [10.38, 8.75, 1.63], [0.5, 5.4, 5.55], [4.77, 5.65, 8.12], [3.23, 1.24, 6.34], [8.54, 1.29, 4.4], [7.19, 9.53, 0.21], [5.08, 7.7, 4.18], [10.06, 6.82, 3.61], [7.08, 9.14, 4.33], [0.78, 2.75, 5.58], [5.65, 1.37, 10.24], [1.15, 1.31, 7.82], [8.24, 7.65, 2.07], [8.46, 1.36, 6.86], [4.19, 9.49, 0.58], [0.4, 1.34, 3.22], [9.83, 3.67, 3.61], [3.61, 9.65, 4.65], [8.46, 4.8, 6.48], [7.54, 7.28, 7.27]], "Si": [[2.8, 3.37, 2.68], [6.06, 5.0, 4.03], [8.96, 4.44, 7.95], [1.14, 1.11, 1.73], [9.3, 1.94, 0.38], [0.7, 4.07, 4.62], [5.11, 4.67, 1.22], [0.79, 9.05, 6.05], [0.19, 6.93, 5.07], [4.12, 5.44, 6.58], [3.49, 8.09, 7.16], [6.94, 0.82, 6.99], [4.68, 6.7, 9.34], [9.84, 7.27, 2.05], [2.54, 3.43, 0.1], [6.42, 8.41, 7.8], [7.85, 4.55, 0.05], [0.05, 5.22, 10.11], [0.15, 9.45, 0.16], [3.22, 9.25, 9.67], [2.46, 0.34, 7.48], [4.54, 6.95, 2.0], [8.15, 10.11, 9.43], [2.74, 9.15, 1.58], [9.4, 2.05, 3.32]], "Zr": [[4.7, 2.77, 5.63], [2.34, 0.74, 4.39], [1.73, 3.41, 7.81]]}}, "density": {"method": "The volume that VASP's r²SCAN+rVV10 gave after the learned potential's quench.", "known_error": "It was 4% from the measured density (root mean square) in 45 oxide glasses and dense films.", "g_per_cm3": 3.2}, "thermal_conductivity": {"method": "Calculated by the harmonic theory of Allen and Feldman, in r²SCAN+rVV10 without spin, by our plane-wave PAW DFT code. That relaxed the cell's atoms again at its volume, to 0.003 eV/Å, and found its force constants by perturbation theory, at 500 eV and Γ. They were interpolated to 4×4×4 wavevectors, with the long-ranged forces of the Born charges. A mode's diffusivity sums its couplings to the others by the heat flux, and we gave that sum's delta function a Gaussian's standard deviation of 1.6 meV, which is four spacings of the lower half of the modes. The modes have Bose–Einstein statistics, and the structure is frozen at every temperature. Anharmonicity, the long free paths of sound waves, any electrons' heat and a film's interfaces are left out.", "known_error": "It usually reads low, and it failed its check on films. For about 55 bulk oxide glasses at room temperature, it gave a median 0.8 of the measured value, and 0.65 to 1.1 for eight in ten. About a quarter of those were measured as diffusivities, which we multiplied by our own heat capacities. For 19 oxide and nitride films the median was 0.8 too, but that range was 0.5 to 1.6, and it predicted the changes between one laboratory's films no better than assuming none. In–Zn and In–Ga–Zn oxides read 0.45 to 0.75, and no oxide of Hf or Zr could be checked. Other temperatures are nearly unchecked, and the cold values can be much lower still, as Si₃N₄'s was at 100 K.", "cautions": ["Some of these results are doubtful; see the notes after them."], "at_300_k_w_per_m_k": 1.19, "along_x_y_and_z_at_300_k_w_per_m_k": [1.12, 1.18, 1.27], "by_temperature_w_per_m_k": {"100 K": 0.454, "150 K": 0.718, "200 K": 0.921, "250 K": 1.07, "300 K": 1.19, "400 K": 1.34, "500 K": 1.43, "600 K": 1.49}, "notes_on_the_results": {"cautions": ["In this cell, halving or doubling the Gaussian changes the value at 100 K by 11%."]}}, "dielectric_response": {"method": "Perturbation theory in r²SCAN+rVV10 by our DFT code, on a shifted 2×2×2 mesh, with the ions' part from the harmonic modes at Γ. One soft mode can dominate that part in a cell.", "known_error": "These weren't themselves checked against measurements. In 356 oxide cells both constants were a median 2% above those of a method in VASP, whose static constant erred by about 25% against measured oxides. That one was 1.6 to 1.8 times too high for five of nine films with much La or Zr, and only 0.4 to 0.6 of the four highest measured constants, those of Nb₂O₅, SrTa₂O₆, LaLuO₃ and a bismuth borate.", "electronic_dielectric_constant": 3.58, "static_dielectric_constant": 8.49, "mean_born_charges_e": {"Al": 2.89, "N": -2.34, "O": -2.01, "Si": 3.19, "Zr": 4.55}}, "run_times": ["r²SCAN+rVV10 relaxation, perturbation theory with a field and Allen–Feldman sums in our DFT code (101 atoms): 339 s on 16 vCPUs (AMD EPYC)."]}